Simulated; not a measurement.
{"property": "adsorption energy", "adsorbate": "GaMe3", "adsorbate_name": "trimethylgallium", "adsorbate_formula": "C3H9Ga", "surface": "TiN(111), with a full layer of O in the places of the next N, and H on one O in three", "series": ["Adsorption of the compounds MMe3 on TiN(111), with a full layer of O in the places of the next N, and H on one O in three, changing the central atom M", "Adsorption of GaMe3 on the metals, nitrides and oxides that meet in selective deposition, changing the surface", "Adsorption of GaMe3 on TiN(111), changing how the surface is ended"], "definition": "The energy of the slab with one adsorbate, less those of the relaxed clean slab and the free adsorbate, so that a negative one means binding. It has no zero-point, thermal or spin–orbit term.", "method": "Plane-wave PAW DFT, with a dipole correction and Gaussian smearing of 0.2 eV, extrapolated to none. r²SCAN+rVV10 relaxed the slabs at a cutoff of 570 eV with a shifted 2×2 mesh, and their energies are single points with a shifted 3×3 mesh. rev-vdW-DF2 and vdW-DF2 each relaxed the lowest structure and its references again, with no search of its own (so a looser form may be lower in it) and with the slab scaled to its own lattice, at 510 eV (570 for vdW-DF2). The free adsorbate is in a box, at Γ with 0.01 eV of smearing, relaxed from a conformer that the learned potential OrbMol chose. The DFT code's cutoffs are the middle of a smooth edge, and its single points have its search for lower electronic states. The slab's runs have no spin.", "slab": "The slab was cut from the bulk crystal, with 7 atomic layers, of which 4 are Ti. The lowest 3 are held at the bulk's places. A held layer of O covers its back. Its cell has 48 Ti, 36 N, 24 O and 4 H, and one adsorbate on one side, which is 1.08 per nm².", "search": "The learned potential PET-MAD with D3 and another learned potential proposed poses from 240 starts and 48 further moves. DFT took a few steps in 9 trials, and went on to relax 3. The search was for the whole molecule, and didn't look for its reactions, whose products may lie much lower. Starts were put in contact, so a barrier may lie between the gas and a structure here.", "known_errors": "This sort of face wasn't checked against measurements. On others r²SCAN+rVV10 mostly bound small adsorbates too strongly, with mean errors of 23% for atoms, radicals and CO on bare metals, 31% for other molecules there and 41% on bare conducting compounds. Against the RPA on its own structures, on Cu, Ru, Mo and TiN, r²SCAN+rVV10 bound molecules more strongly by 0.42 eV on average (44%, in 38 cases), and atoms and radicals by 0.45 eV (12%, in 17). rev-vdW-DF2 did so by 21% and 13%. In 70 random cases, two searches that were at least as thorough as this one differed by over 0.05 eV in five (by up to 1.2 eV, or about 50%), and in a sixth only one of them found a minimum with the molecule whole. So a lower structure is missed in a few per cent or more. In 25 cases, 1.3 to 2 times the area moved the energy by 0.02 eV on average (1%), and 0.19 at most. On ten metallic faces two more held layers moved CO's and O's energies by 0.06 eV on average (2%), and by 0.13 at most.", "notes": ["The full, ordered layer is an idealised ending."], "adsorption_energy_eV": {"r²SCAN+rVV10": -1.16, "rev-vdW-DF2": -0.95, "vdW-DF2": -0.82}, "agreement": "The 3 functionals agree on the sign. They span 0.34 eV, or 29% of r²SCAN+rVV10's value.", "log10_of_the_desorption_rate_per_s": {"about": "Only an estimate, which takes the binding energy for the barrier. Its prefactor of 1e16 per second is assumed, and could be off by two or three powers of ten. Each 0.1 eV of error in the energy is about another, and r²SCAN+rVV10 mostly binds too strongly, so the true rate is probably higher, and may lie outside the range. A reaction may come first.", "150 °C": {"r²SCAN+rVV10": 2, "range_over_the_functionals": [2, 6]}, "300 °C": {"r²SCAN+rVV10": 6, "range_over_the_functionals": [6, 9]}}, "in_r²SCAN+rVV10": {"geometry": {"about": "A bond here is a distance within 0.4 Å of the sum of two covalent radii, or 0.3 Å with H.", "binding": "Its Ga is bonded to 1 O of the surface.", "bonds_to_the_surface": {"adsorbate Ga (which had bonds to 3 C) to surface O (which had bonds to 3 Ti)": {"ang": [2.12], "bond_index_ICOBI": [0.39]}}, "height_of_its_lowest_Ga_over_the_outermost_O_ang": 2.19, "its_most_changed_bonds_free_and_adsorbed_ang": {"Ga–C": [[1.96, 1.989], [1.96, 1.988], [1.96, 1.988]]}, "angles_free_and_adsorbed_deg": {"at its bonded Ga": [[119.9, 120.0, 120.1], [112.6, 112.6, 112.7]]}, "largest_move_in_the_slab_but_for_H_ang": {"O": 0.11}, "shortest_distance_to_its_periodic_images_ang": 5.38}, "parts_of_the_energy_eV": {"straining_the_slab": 0.15, "straining_the_adsorbate": 0.48, "between_its_periodic_images_without_the_slab": 0.0, "joining_the_two_in_those_shapes": -1.79}, "rVV10's_term_within_the_whole_eV": -0.44, "bader_charges_e": {"net_on_the_adsorbate's_atoms": 0.01, "at_its_closest_bonds_before_and_after": {"adsorbate Ga (which had bonds to 3 C)": [1.31, 1.42], "surface O (which had bonds to 3 Ti)": [-1.23, -1.31]}}, "dipole_of_the_free_adsorbate_debye": 0.0, "work_function_clean_and_covered_eV": [3.53, 4.18], "other_relaxed_structures": [{"binding": "No atom of it is within bonding distance of the surface, and it has no ordinary hydrogen bond.", "energy_from_the_same_zero_eV": -0.48}], "structure": {"about": "In Å, from the slab's nearest atom, with z along the outward normal.", "cell_ang": [[10.347, 0.0, 0.0], [-5.174, 8.961, 0.0], [0.0, 0.0, 31.0]], "adsorbate": ["Ga -2.51 -1.49 1.18", "C -2.07 -3.35 1.73", "H -1.84 -3.28 2.80", "H -1.18 -3.77 1.26", "H -2.92 -4.05 1.67", "C -4.34 -0.93 1.73", "H -4.52 0.15 1.67", "H -4.40 -1.17 2.80", "H -5.15 -1.49 1.25", "C -1.11 -0.18 1.73", "H -1.28 0.00 2.80", "H -0.08 -0.56 1.67", "H -1.19 0.80 1.25"], "nearest_atoms_of_the_slab": ["H 0.00 0.00 0.00", "H -5.05 -0.06 0.00", "H -2.47 -4.41 0.00", "O -2.51 -1.48 -0.94", "O 0.09 0.01 -0.97", "O -2.51 -4.48 -0.97", "O -5.10 0.01 -0.97", "O -5.09 -2.98 -1.05", "O -2.51 1.50 -1.05", "O 0.08 -2.97 -1.05", "O 0.08 2.99 -1.05", "O -7.68 -1.49 -1.05", "O 0.08 -5.96 -1.05", "Ti -1.61 -2.92 -2.08", "Ti -1.71 0.02 -2.08", "Ti -4.20 -1.54 -2.08"]}}, "as_the_other_functionals_relaxed_it": {"rev-vdW-DF2": {"lattice_longer_by_percent": 0.1, "bond_from_its_Ga_to_O_ang": 2.21}, "vdW-DF2": {"lattice_longer_by_percent": 2.5, "binding": "Its Ga is near enough to the surface's O for a long or partial bond.", "distance_from_its_Ga_to_O_ang": 2.48}}, "orbital_levels_from_the_vacuum_eV": {"about": "An empty level within 1.2 eV of the vacuum is left out.", "r²SCAN+rVV10": {"free_adsorbate": {"highest_filled": -6.41}}}, "runs_below": "They are those on the slab with its adsorbate, and any that ran out of memory. The references' had like inputs, and are left out with their warnings. The first steps were stopped after six on purpose, which the DFT code can call a failure.", "run_times": ["relaxations with a learned potential, and not DFT (125 atoms): 39 s on one shared H100.", "search for poses with the learned potential PET-MAD-S 1.6.0 and D3 (125 atoms): 1,493 s on 16 vCPUs (AMD EPYC).", "r²SCAN+rVV10 first steps from several poses in the DFT code, 3 runs (125 atoms): 299 to 1,312 s each on 8 vCPUs (AMD EPYC).", "r²SCAN+rVV10 relaxation, 3 runs (125 atoms): 121 to 141 s each on 8 vCPUs (AMD EPYC).", "run in the DFT code that needed more memory, 2 runs: 444 to 822 s each on 8 vCPUs (AMD EPYC).", "r²SCAN+rVV10 single point (125 atoms): 441 s on 16 vCPUs (AMD EPYC).", "r²SCAN+rVV10 single point, 2 runs (125 atoms): 705 to 728 s each on 8 vCPUs (AMD EPYC).", "rev-vdW-DF2 relaxation (125 atoms): 236 s on 8 vCPUs (AMD EPYC).", "rev-vdW-DF2 single point (125 atoms): 189 s on 8 vCPUs (Intel Xeon).", "vdW-DF2 relaxation (125 atoms): 647 s on 8 vCPUs (Intel Xeon).", "vdW-DF2 single point (125 atoms): 111 s on 16 vCPUs (AMD EPYC)."]}